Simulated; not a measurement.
{"formula": "Y0.5Pr0.5VO3", "space_group": "Pnma", "property": "random alloy", "of": {"alloy": "Y1-xPrxVO3", "x": 0.5}, "method": {"name": "r²SCAN+U (U = 1 eV on V) on a special quasirandom cell of 80 atoms, at 0 K and without the entropy of mixing; the gap is HSE06's without spin–orbit coupling, from that cell's highest filled level to its lowest empty one", "program": "Our DFT code, and icet 4.0 for the arrangement", "known_error": "In our tests on seven magnetic oxides of Ti or V, HSE06's gap was 0.9 to 2.2 eV wider than the measured one."}, "notes": ["The gap is that of one small arrangement, whose outermost levels may lie on a few atoms, so it can differ in a larger cell.", "Holding 4f in the core leaves false steps in volume: in our tests on insulators it was about 2% too large with Pr or Nd and 1 to 2% too small with Dy to Tm, against about 0.5% too large with La, Y or Lu. So the end members' difference in size, and the mixing energy that comes from it, can be far off where that difference is small.", "All these orders and moments are of the electrons outside the 4f shells of Pr, which are held in the core. Real 4f moments add to or oppose them, and can outweigh them.", "r²SCAN+U can choose the wrong magnetic order for an end member, or give one to a crystal that really has none.", "The distances are means over each shared site's 8 nearest atoms.", "The formation energy is relative to double hcp Pr, hcp Y (ferromagnetic in r²SCAN, unlike the real metal; the moments lower that metal by about 40 meV per Y atom), V's fitted energy and O₂'s fitted energy.", "Pr is calculated as trivalent, with its 4f electrons held in the core, so their moment and levels are left out. Its PAW file is pslibrary's, regenerated with an added f projector that was set by agreement with VASP."], "caution": "Some of these results are doubtful; see the notes after them.", "structure": {"cell": {"a": 5.669, "b": 7.641, "c": 5.398}, "sites": [[{"Y": 0.5, "Pr": 0.5}, "4c", 0.0615, 0.25, 0.4832], ["V", "4a", 0, 0, 0], ["O", "4c", 0.4697, 0.25, 0.597], ["O", "8d", 0.2014, 0.5509, 0.6977]], "relaxed_in": "r²SCAN+U", "starting_structure": "one between the relaxed YVO3 and PrVO3, both begun in the structure of YVO3, which is a measured one from the Crystallography Open Database"}, "values": {"band_gap_eV": 2.41, "mixing_energy_meV_per_atom": 11.5, "interaction_parameter_eV_per_shared_site": 0.229, "formation_energy_eV_per_atom": -3.229, "net_spin_moment_without_4f_moments_μB_per_atom": 0.4, "mean_sizes_of_spin_moments_in_atomic_spheres_without_4f_moments_μB": {"V": 1.51}, "density_g_per_cm3": 6.07, "volume_Å3_per_atom": 11.69, "volume_above_vegards_law_percent": 0.1, "mean_nearest_neighbour_distances_Å": {"Y–O": 2.45, "Pr–O": 2.53}}, "ground_state": {"method": "r²SCAN+U", "program": "our DFT code", "energy_above_hull_meV_per_atom": 11}, "notes_on_the_results": {"notes": ["Those differ slightly, which adds to the error of any difference between the runs, and can by itself fail a check.", "The cell's spins were started in the ferromagnetic order that was found for YVO3, with its ions' orbitals filled as in the end members. Another cell, which was started in PrVO3's order, gave a mixing energy of 12.1 meV per atom, at x = 0.5. No other start was tried, so a lower state may exist, and a real alloy's spins may be disordered. The mixing energy is taken from each end member's own lowest state, which for PrVO3 is antiferromagnetic.", "The structure is the supercell's average, in YVO3's symmetry, and the atoms lie up to 0.12 Å from its sites. A learned potential took the relaxation's first steps, and DFT finished it.", "Holding 4f in the core leaves false steps in formation energy from one lanthanide to the next. In our tests against measurement, and relative to La₂O₃, the sesquioxides in plain r²SCAN are bound too weakly by 0.4 eV for each Pr, 0.25 for Nd and 0.1 for Sm, and too strongly by up to 0.1 for Tb to Er and 0.2 for Tm. Gd's and Lu's, with 4f in the valence, are 0.15 and 0.2 too weak on that scale. The steps are smaller in alloys. A frozen 4f shell overstates the lanthanides' contraction. In our r²SCAN tests against measured cells, insulators' volumes were typically 2% too large with Pr or Nd and 1 to 2% too small with Dy to Tm, against 0.5% too large with Y, La or Lu. Pr's filled 4f level can really lie above the anions' bands, and narrow the gap greatly. Pr₂O₃'s measured optical gap is 3.9 eV (quoted by Boust et al., arXiv:2110.00400), while in our test HSE06 gave 5.3 with Pr's 4f shell frozen."]}, "run_times": {"this_property": ["Our DFT code, r²SCAN+U single point, 12 runs (20 atoms): from 7 s (90 k-points, light settings) to 74 s (192 k-points, spin-polarised) on 4 vCPUs, summing to 6.8 min.", "Our DFT code, r²SCAN+U single point, 21 runs (spin-polarised): from 14 s (20 atoms, 90 k-points, light settings) to 2.0 min (40 atoms, 48 k-points, light settings) on 16 vCPUs, summing to 20 min.", "Our DFT code, r²SCAN+U search for the lowest filling of the orbitals, 7 runs (spin-polarised, light settings): from 35 s to 21 min (both of those: 20 atoms, 18 k-points) on 4 vCPUs (Intel Xeon), summing to 38 min.", "Our DFT code, r²SCAN+U relaxation, 2 runs (20 atoms, spin-polarised): 73 s (90 k-points, 4 steps) and 84 s (36 k-points, 8 steps) on 4 vCPUs.", "Our DFT code, r²SCAN+U relaxation (40 atoms, 24 k-points, spin-polarised, 5 steps): 6 s on one H100 GPU.", "Our DFT code, r²SCAN+U single point with band energies (20 atoms, 200 k-points, bands at 118 k-points, spin-polarised): 41 s on 16 vCPUs (AMD EPYC).", "Our DFT code, r²SCAN+U single point with band energies (20 atoms, 200 k-points, bands at 24 k-points, spin-polarised): 64 s on 4 vCPUs (Intel Xeon Platinum 8375C).", "The learned potential PET-OMat, first guess at the structure, which DFT may not use (20 atoms): 9 s on 4 vCPUs (AMD EPYC).", "Our DFT code, r²SCAN+U single point, 22 runs: from 17 s (20 atoms, 36 k-points, light settings) to 78 s (40 atoms, 12 k-points, spin-polarised, light settings) on 4 vCPUs (Intel Xeon), summing to 16 min.", "Our DFT code, r²SCAN+U single point, 42 runs (spin-polarised): from 13 s (20 atoms, 96 k-points, light settings) to 36 min (80 atoms, 48 k-points) on 16 vCPUs (Intel Xeon), summing to 99 min.", "Our DFT code, r²SCAN+U relaxation, 12 runs (spin-polarised): from 21 s (20 atoms, 72 k-points, 4 steps) to 31 min (80 atoms, 3×3×3 k-mesh, 6 steps) on 16 vCPUs (Intel Xeon), summing to 55 min.", "Our DFT code, r²SCAN+U single point with band energies, 5 runs (spin-polarised): from 27 s (20 atoms, 150 k-points, bands at 20 k-points) to 31 min (80 atoms, 48 k-points, bands at 119 k-points) on 16 vCPUs (Intel Xeon), summing to 34 min.", "The learned potential PET-OMat, relaxations of the shaken end members, with the choice of their supercell (80 atoms): 43 s on 4 vCPUs (AMD EPYC).", "icet and the learned potential PET-OMat, search for a special quasirandom structure, and its relaxation to start DFT from (80 atoms): 47 s on 4 vCPUs (AMD EPYC).", "Our DFT code, r²SCAN+U relaxation, unconverged (80 atoms, 3×3×3 k-mesh, spin-polarised, 6 steps): 57 min on 16 vCPUs (Intel Xeon).", "Our DFT code, r²SCAN+U single point with band energies, with its SCF unconverged, 2 runs (80 atoms, 48 k-points, bands at 7 k-points, spin-polarised): 1.7 to 3.2 h each on 16 vCPUs (Intel Xeon).", "Our DFT code, r²SCAN+U single point with band energies (80 atoms, 48 k-points, bands at 7 k-points, spin-polarised): 81 min on 32 vCPUs (Intel Xeon).", "Our DFT code, HSE06 single point (80 atoms, 8 k-points, spin-polarised): 5.9 h on 32 vCPUs (Intel Xeon).", "Together these used 386 vCPU-hours and 6 s of an H100.", "Its runs, timed or not, include those on its pure end members."]}}